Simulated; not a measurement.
{"formula": "Ba2Pb", "space_group": "Pnma", "property": "relaxed structure and formation energy", "method": {"name": "r²SCAN", "program": "our DFT code", "known_error": "On alloys and other crystals with few anions or none in our tests, it missed measured formation enthalpies by 0.05 eV per atom and volumes by 1.5% on average. Its competing phases and elements may have used one too. Put on one zero, their energies agreed within 0.13 meV per atom in nine of ten, but about one magnetic run in fifty ended in another state."}, "notes": ["A learned potential took the relaxation's first steps, and DFT finished it. No distortion of lower symmetry was looked for, except any that an order of spins or orbitals brings, so the crystal may be unstable against one.", "The values with spin–orbit coupling rest on a further run, with no atom moved. All the others leave it out. In our tests on six compounds, our DFT code and VASP differed by 0.01 eV per atom on average in the coupling's effect on the formation energy.", "The hull is built from a list of measured and predicted phases of these elements, in the same method. Most of those were relaxed by a learned potential and then loosely by DFT, which in a few left the potential's cell as it was.", "Without spin–orbit coupling, which lowers free atoms of Tl, Pb, Bi and Po, the cohesive energy is too high.", "A label such as Ba1 counts that element's sites, in the structure's order.", "The formation energy is relative to bcc Ba and fcc Pb.", "Its two gaps alone don't show whether spin–orbit coupling has inverted the bands.", "Without spin–orbit coupling, the gap in r²SCAN of a compound of Pb, Bi or Po can be far wider than the real one, as it is in PbTe and Bi₂Te₃."], "caution": "Some of these results are doubtful; see the notes after them.", "values": {"formation_energy_eV_per_atom": -0.745, "energy_above_hull_meV_per_atom": 0, "cohesive_energy_eV_per_atom": 3.04, "band_gap_eV": 0.26, "gap_is_direct": true, "least_direct_gap_eV": 0.26, "density_g_per_cm3": 5.88, "volume_Å3_per_atom": 45.34, "magnetic_order": "none", "formation_energy_with_spin_orbit_eV_per_atom": -0.764, "band_gap_with_spin_orbit_eV": 0.16, "least_direct_gap_with_spin_orbit_eV": 0.16, "dimensions_of_bonding": 3, "is_polar": false, "nearest_neighbours_Å": {"Ba–Pb": 3.51}, "neighbours": {"Ba1": "5 Pb (1 at 3.62, 2 at 3.82 and 2 at 4.25 Å) and 10 Ba at 4.15 to 4.80 Å", "Ba2": "4 Pb (1 at 3.51, 2 at 3.57 and 1 at 3.60 Å) and 8 Ba at 4.15 to 4.46 Å", "Pb": "9 Ba at 3.51 to 4.25 Å"}, "lowest_mixture_of_other_formulas": [{"formula": "Ba5Pb3", "space_group": "I4/mcm", "share_of_atoms": 0.889, "formation_energy_eV_per_atom": -0.736, "structure_is_from": "the Materials Project"}, {"formula": "Ba", "share_of_atoms": 0.111}], "energy_above_that_mixture_meV_per_atom": -90}, "measured": ["Measured: formation enthalpy -201 kJ/mol."], "structure": {"cell": {"a": 8.855, "b": 5.741, "c": 10.702}, "sites": [["Ba", "4c", 0.0184, 0.25, 0.1791], ["Ba", "4c", 0.1547, 0.25, 0.5806], ["Pb", "4c", 0.2491, 0.25, 0.8995]], "relaxed_in": "r²SCAN", "before_relaxation": {"source": "a calculated one from the Materials Project", "space_group": "Pnma", "cell": {"a": 8.901, "b": 5.755, "c": 10.743}, "sites": [["Ba", "4c", 0.0194, 0.25, 0.1787], ["Ba", "4c", 0.1543, 0.25, 0.5795], ["Pb", "4c", 0.2487, 0.25, 0.8987]]}}, "notes_on_the_results": {"notes": ["With a gap as narrow as this crystal's, r²SCAN can put the wrong valley lowest, as it does in Ge.", "Another structure of this formula, one built by analogy with a form of Ca₂Pb, in space group Fm-3m, lies 54 meV per atom above the crystal.", "The relaxed crystal is itself among the listed phases, one from the Materials Project, and the Materials Project or the COD lists a sample in its space group.", "No moments survive from a start with parallel spins.", "The band gap is direct, at Γ."]}, "run_times": {"relaxation_and_ground_state": ["Our DFT code, r²SCAN single point, 4 runs (12 atoms, 24 k-points): from 14 s to 38 s (spin-polarised) on 4 vCPUs (AMD EPYC), summing to 87 s.", "Our DFT code, r²SCAN relaxation, 2 runs (12 atoms): 8 s (90 k-points, 2 steps) and 16 s (54 k-points, 6 steps) on 16 vCPUs (AMD EPYC).", "Our DFT code, r²SCAN single point with band energies (12 atoms, 54 k-points, bands at 68 k-points): 18 s on 16 vCPUs (AMD EPYC).", "Our DFT code, r²SCAN single point with band energies (12 atoms, 54 k-points, bands at 4 k-points): 21 s on 4 vCPUs (AMD EPYC).", "Our DFT code, r²SCAN+SOC single point with band energies, 2 runs (12 atoms, 24 k-points): 19 s (bands at 11 k-points) and 29 s (with a search for the band edges over many further k-points) on 16 vCPUs (AMD EPYC).", "Together these used 31 vCPU-minutes."]}}